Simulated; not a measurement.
{"formula": "Cs2HgGeTe4", "space_group": "I-42m", "property": "electric field gradients and quadrupole couplings", "method": {"name": "r²SCAN+rVV10", "program": "dft", "known_error": "These runs use's own PAW data, which differ from the ground state's."}, "notes": ["The gradients are for atoms at rest. Vzz is the tensor's principal value of largest size. A coupling is the size of eQVzz/h, for the isotope's tabulated quadrupole moment Q (Stone, IAEA, INDC(NDS)-0833, 2021).", "Spin–orbit coupling is left out, which can move the gradients at and beside Hg and Te. In our tests it moved some heavy elements' by next to nothing, and Bi's in Bi₂Se₃ by over half.", "We haven't compared a gradient at Hg with measurement, so the known error doesn't cover it.", "The remaining notes are on the crystal's structure and ground state.", "Without spin–orbit coupling, a narrow gap in r²SCAN+rVV10 of a compound of Sb, Te, Hg or Tl can be too wide as well as too narrow.", "With spin–orbit coupling a gap in r²SCAN+rVV10 is usually too narrow, so it needn't be nearer the real one than the gap without."], "caution": "Some of these results are doubtful; see the notes after them.", "structure": {"cell": {"a": 9.025, "c": 7.425}, "sites": [["Cs", "4c", 0, 0.5, 0], ["Hg", "2a", 0, 0, 0], ["Ge", "2b", 0, 0, 0.5], ["Te", "8i", 0.1587, 0.1587, 0.2762]], "relaxed_in": "r²SCAN+rVV10", "starting_structure": "a calculated one, made by putting other elements into a structure from the Materials Project or the Crystallography Open Database and relaxing it with the learned potential PET-OMat"}, "values": {"sites": {"Cs": {"Vzz_1e21_V_per_m2": 8.8, "asymmetry": 0.49, "isotope": "133Cs", "quadrupole_coupling_size_MHz": 0.73, "highest_NQR_line_MHz": 0.153}, "Hg": {"Vzz_1e21_V_per_m2": -9.57, "asymmetry": 0.0, "Vzz_axis": "along c", "isotope": "201Hg", "quadrupole_coupling_size_MHz": 89.6, "highest_NQR_line_MHz": 44.8}, "Ge": {"Vzz_1e21_V_per_m2": -1.64, "asymmetry": 0.0, "isotope": "73Ge", "quadrupole_coupling_size_MHz": 7.76, "highest_NQR_line_MHz": 1.29}, "Te": {"Vzz_1e21_V_per_m2": 51.7, "asymmetry": 0.85}}}, "ground_state": {"method": "r²SCAN+rVV10", "program": "dft", "energy_above_hull_meV_per_atom": 1, "magnetic_order": "none"}, "notes_on_the_results": {"notes": ["Where the asymmetry is near 1, Vzz's sign and axis say little."]}, "run_times": {"this_property": ["r²SCAN+rVV10 single point with electric field gradients (8 atoms, 5×5×5 k-mesh): 12 s on 4 vCPUs (Intel Xeon)."]}}